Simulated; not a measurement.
{"formula": "Mg4TeSe3", "space_group": "R3m", "property": "surface energy and band edges", "of": {"face": "(1 1 -2 3)", "terminations": ["half a plane of Se, with Mg at 0.12 Å, Se at 0.51 Å, Mg at 0.63 Å and Se at 1.02 Å beneath it as cut", "half a plane of Se, with Mg at 0.39 Å and Te at 0.56 Å beneath it as cut"]}, "method": {"name": "r²SCAN+rVV10 on a slab", "program": "dft"}, "notes": ["The cut leaves half of one plane on each side, and a face that ends in a whole plane can have very different values.", "The cut breaks 6.7 Mg–Se (2.57 to 2.60 Å) and 1.9 Mg–Te (2.72 Å) bonds per nm², for the two new faces together.", "The slab's two sides differ, so its energy and stress are their means, and any pair of numbers is in the order of the terminations.", "The slab is bare and stoichiometric. A learned potential (PET-OMat) chose its cut.", "The values leave out spin–orbit coupling.", "The remaining notes are on the crystal's structure and ground state.", "The gap in r²SCAN+rVV10 is typically 20 to 30% too narrow, by our tests.", "With spin–orbit coupling a gap in r²SCAN+rVV10 is usually too narrow, so it needn't be nearer the real one than the gap without."], "caution": "Some of these results are doubtful; see the notes after them.", "values": {"mean_surface_energy_J_per_m2": null, "ionisation_energy_eV": null, "electron_affinity_eV": null}, "structure": {"cell": {"a": 4.278, "c": 42.023}, "sites": [["Mg", "3a", 0, 0, 0], ["Mg", "3a", 0, 0, 0.2403], ["Mg", "3a", 0, 0, 0.4936], ["Mg", "3a", 0, 0, 0.7467], ["Te", "3a", 0, 0, 0.3065], ["Se", "3a", 0, 0, 0.0611], ["Se", "3a", 0, 0, 0.5547], ["Se", "3a", 0, 0, 0.8078]], "relaxed_in": "r²SCAN+rVV10", "starting_structure": "a calculated one, made by putting other elements into a structure from the Materials Project or the Crystallography Open Database and relaxing it with the learned potential PET-OMat", "slab": {"atoms": 128, "thickness_A": 16.9, "surface_cell": {"a": 14.22, "b": 14.82, "gamma": 85.0}}}, "ground_state": {"method": "r²SCAN+rVV10", "program": "dft", "energy_above_hull_meV_per_atom": 37, "magnetic_order": "none"}, "notes_on_the_results": {"notes": ["As cut, the slab has an electric field inside, from a polar cut or from charge that passes between its sides, and it wasn't relaxed. Another termination of this face needn't have one. Such a field tilts a slab's levels, and makes its energy depend on its thickness. So its figures are unreliable, and none is given as a value."], "on_the_method": {"known_error": "None applies, since it gives no value."}}, "run_times": {"this_property": ["The learned potential PET-OMat, first guess at the structure, which DFT may not use (8 atoms): 7 s on 4 vCPUs (Intel Xeon).", "The learned potential PET-OMat, screening and relaxations of candidate slabs, 4 runs (at most 128 atoms): from 63 s (1 face) to 3.4 min (13 faces) on 16 vCPUs, summing to 6.9 min.", "r²SCAN+rVV10 relaxation in a fixed cell, 4 runs (cell with vacuum, 4 steps): from 26 s (40 atoms, 4 k-points) to 82 s (64 atoms, 6 k-points) on 16 vCPUs, summing to 3.7 min.", "r²SCAN+rVV10 single point, 9 runs: from 8 s (8 atoms, 60 k-points) to 4.5 min (40 atoms, 5 k-points, cell with vacuum) on 4 vCPUs, summing to 8.4 min.", "r²SCAN+rVV10 single point, 16 runs: from 19 s (40 atoms, 3 k-points, cell with vacuum) to 9.6 min (128 atoms, 16 k-points, cell with vacuum) on 16 vCPUs, summing to 36 min.", "r²SCAN+rVV10 single point with band energies, 2 runs (64 atoms, cell with vacuum): 2.4 min (5 k-points, bands at 15 k-points) and 2.4 min (6 k-points, bands at 17 k-points) on 16 vCPUs (AMD EPYC).", "r²SCAN+rVV10 single point with band energies (8 atoms, 49 k-points, bands at 1 k-point): 10 s on 4 vCPUs (AMD EPYC).", "HSE06 single point with band energies (8 atoms, 49 k-points, bands at 1 k-point): 29 s on 16 vCPUs (Intel Xeon).", "HSE06 single point, 2 runs (40 atoms, cell with vacuum): 5.4 min (2 k-points) and 8.0 min (3 k-points) on 16 vCPUs.", "Together these used 18 vCPU-hours.", "These runs were for 6 cuts of its faces together."]}}